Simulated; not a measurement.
{"formula": "BaOs2P2", "space_group": "I4/mmm", "property": "surface energy and work function", "of": {"face": "(1 0 1)", "termination": "P, with Os at 0.36 Å beneath it as cut"}, "method": {"name": "r²SCAN on a slab", "program": "dft", "known_error": "In our r²SCAN tests, work functions were 0.2 eV too low on average and up to 0.7 (37 faces of 16 crystals), and five elements' mean surface energies within 21% of measurement; compounds' are untested."}, "notes": ["The surface stress is rough: in our test on one face of a metal, it went from 0.8 to 1.9 N/m with the mesh and the thickness.", "The cut breaks 15.3 Ba–P (3.45 Å), 7.6 Os–Os (2.87 Å) and 7.6 Os–P (2.33 Å) bonds per nm², for the two new faces together.", "The slab is bare and stoichiometric. A learned potential (PET-OMat) chose its cut and starting positions, from which r²SCAN relaxed it. A reconstruction may have been missed, and no other thickness was tried.", "The values leave out spin–orbit coupling."], "caution": "Some of these results are doubtful; see the notes after them.", "values": {"surface_energy_J_per_m2": 1.57, "work_function_eV": 4.36, "tensile_surface_stress_averaged_over_directions_N_per_m": 1.0, "outer_atoms_move_out_from_slab_middle_A": {"P": -0.01}}, "structure": {"cell": {"a": 4.052, "c": 12.276}, "sites": [["Ba", "2a", 0, 0, 0], ["Os", "4d", 0, 0.5, 0.25], ["P", "4e", 0, 0, 0.3435]], "relaxed_in": "r²SCAN", "starting_structure": "a calculated one from the Materials Project", "slab": {"atoms": 20, "thickness_A": 15.4, "surface_cell": {"a": 4.05, "b": 6.77, "gamma": 107.4}}}, "ground_state": {"method": "r²SCAN", "program": "dft", "energy_above_hull_meV_per_atom": 0, "magnetic_order": "none"}, "notes_on_the_results": {"notes": ["Those differ slightly, which adds to the error of any difference between the runs, and can by itself fail a check.", "Another cut of this face gives 1.62 J/m²."]}, "run_times": {"this_property": ["The learned potential PET-OMat, first guess at the structure, which DFT may not use (5 atoms): 8 s on 4 vCPUs (Intel Xeon).", "The learned potential PET-OMat, screening and relaxations of candidate slabs, 3 runs (at most 112 atoms): from 28 s (1 face) to 96 s (12 faces) on 16 vCPUs (AMD EPYC), summing to 2.6 min.", "r²SCAN relaxation in a fixed cell, 4 runs (cell with vacuum): from 19 s (20 atoms, 81 k-points, 5 steps) to 2.8 min (40 atoms, 30 k-points, 7 steps) on 16 vCPUs, summing to 4.6 min.", "r²SCAN single point (30 atoms, 100 k-points, cell with vacuum): 2.1 min on 16 vCPUs (Intel Xeon).", "r²SCAN single point, 5 runs: from 17 s (10 atoms, 1,100 k-points) to 68 s (25 atoms, 98 k-points, cell with vacuum) on 16 vCPUs, summing to 3.3 min.", "r²SCAN single point, 2 runs (5 atoms): 47 s (1,904 k-points) and 54 s (2,254 k-points) on 4 vCPUs (Intel Xeon).", "Together these used 3.5 vCPU-hours.", "These runs were for 4 cuts of its faces together."]}}